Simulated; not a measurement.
{"formula": "Sr3Al2HfO9", "space_group": "P-3m1", "property": "band gap", "method": {"name": "HSE06, without phonons or spin–orbit coupling", "program": "dft", "known_error": "In our tests HSE06 and r²SCAN disagreed on which magnets are half-metals, as on Co₂MnSi and Co₂FeSi, and we have no test of one spin's gap against measurement."}, "notes": ["HSE06 exaggerates a metal's splitting of the spins, and can make a half-metal of one that really has no such gap, or no moments.", "The calculation keeps the crystal's symmetry, so it could miss a gap that needs orbitals or charges to order, or atoms to pair.", "The remaining notes are on the crystal's structure and ground state.", "r²SCAN can give a metal moments that are too large, or that the real one lacks, and can choose the wrong order."], "caution": "The crystal's structure or ground state is in some doubt; see the notes after the results.", "structure": {"cell": {"a": 5.522, "c": 6.77}, "sites": [["Sr", "1a", 0, 0, 0], ["Sr", "2d", "1/3", "2/3", 0.3246], ["Al", "2d", "1/3", "2/3", 0.8375], ["Hf", "1b", 0, 0, 0.5], ["O", "3e", 0.5, 0, 0], ["O", "6i", 0.1733, 0.8267, 0.6784]], "relaxed_in": "r²SCAN", "starting_structure": "a calculated one from the Alexandria database"}, "values": {"band_gap_eV": 0.0, "gap_of_one_spin_eV": 7.09, "sizes_of_the_largest_moments_within_atomic_spheres_μB": {"O": 0.38}}, "ground_state": {"method": "r²SCAN", "program": "dft", "energy_above_hull_meV_per_atom": 84, "band_gap_eV": 0.0, "band_gap_with_spin_orbit_eV": 0.0, "magnetic_order": "ferromagnetic"}, "notes_on_the_results": {"notes": ["It is a half-metal in HSE06: the majority spin has a gap of 7.09 eV, with the Fermi level about 0.5 eV above the gap's lower edge.", "In r²SCAN it is a half-metal too.", "The remaining notes are on the crystal's structure and ground state.", "The ground state's Fermi level lies about 0.6 eV below a gap of about 5.2 eV, with 2 holes between them for every 15 atoms. The crystal's carriers and moments are those of holes in its anions' p bands. A functional without exact exchange spreads such holes too far, and so can a hybrid on the same symmetric structure. A real crystal would probably trap them, on single anions or in bonds between two, and not be a magnetic metal."]}, "run_times": {"this_property": ["HSE06 single point with band energies (15 atoms, 100 k-points, bands at 6 k-points, spin-polarised): 71 s on 16 vCPUs (AMD EPYC)."]}}